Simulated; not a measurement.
{"formula": "CuNiF5", "space_group": "P-1", "property": "magnetic ground state among collinear orders", "method": {"name": "r²SCAN+U (U = 2.4 eV on Ni)", "program": "dft", "known_error": "On oxides and halides with a U in our tests, it told rightly whether a magnet has a net moment or is an antiferromagnet in 158 of 184, missed measured ordered moments by 0.3 μB on average, and gave an order to 10 of 11 that really have none. Its competing phases and elements may have used any of our builds. Put on one zero, their energies agreed within 0.13 meV per atom in nine of ten, but about one magnetic run in fifty ended in another state."}, "notes": ["The moments are spins alone, and a site's is that within a sphere whose radius is about 0.4 of its atom's shortest bond.", "In our tests on five chlorides and bromides, the gap in r²SCAN with a U was up to 1.5 eV too narrow. We have tested no fluoride, whose gap may be several eV too narrow."], "caution": "Some of these results are doubtful; see the notes after them.", "structure": {"cell": {"a": 3.788, "b": 4.769, "c": 5.129, "alpha": 92.65, "beta": 102.57, "gamma": 107.26}, "sites": [["Cu", "1a", 0, 0, 0], ["Ni", "1g", 0, 0.5, 0.5], ["F", "1h", 0.5, 0.5, 0.5], ["F", "2i", 0.0967, 0.8545, 0.308], ["F", "2i", 0.2081, 0.7606, 0.853]], "relaxed_in": "r²SCAN+U (U = 2.4 eV on Ni)", "starting_structure": "a calculated one, made by putting other elements into a structure from the Materials Project or the Crystallography Open Database and relaxing it with the learned potential PET-OMat"}, "values": {"magnetic_order": "antiferromagnetic", "kind_of_order_is_decided_in_this_method": false, "net_moment_μB_per_formula_unit": 0.0, "site_moments_μB": {"Cu": [0.06, -0.06], "Ni": [1.64, -1.64]}, "list_of_orders": [{"order": "parallel spins", "energy_meV_per_magnetic_atom": 0}, {"order": "the ground state's order (spins opposed in none of the Ni–Ni pairs at 3.77 Å, all at 4.76 Å and all at 5.12 Å)", "energy_meV_per_magnetic_atom": 1.4}, {"order": "spins opposed in none of the Ni–Ni pairs at 3.77 Å, all at 4.76 Å and half at 5.12 Å", "energy_meV_per_magnetic_atom": 9.9}, {"order": "spins opposed in all of the Ni–Ni pairs at 3.77 Å, none at 4.76 Å and half at 5.12 Å", "energy_meV_per_magnetic_atom": 12.9}]}, "ground_state": {"method": "r²SCAN+U", "program": "dft", "energy_above_hull_meV_per_atom": 102}, "notes_on_the_results": {"notes": ["By their coarse meshes of k-points, the list's energies can be several meV off.", "In r²SCAN the crystal comes out ferromagnetic instead.", "The magnetic order is undecided, since the lowest states are too close to rank with confidence. One of them has a net moment of 2.0 μB per formula unit, and the values are for another. Spins are parallel out to 3.79 Å, and opposed in all of the Ni–Ni pairs at 4.77 Å and in all at 5.13 Å. The spins form alternating (0 1 −1) layers, 3.6 Å apart. The pairs that F bridges at over 140° are Ni–F–Ni at 3.79 Å (180°), all parallel.", "This is the lowest state found from 13 collinear starts. The list's distances and energies, per Ni, are from rougher runs with fewer k-points, on the structure relaxed from parallel spins. With the two compared states relaxed and with the full k-points, this state lies 0.7 meV per Ni below parallel spins. The list leaves out further states, from +13.8 up.", "The electrons with a U may settle in several states, and this is the lowest that a search found in this cell."]}}